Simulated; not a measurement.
{"material": "P-3m1 TiTe₂(0001) on P-6m2 NbN(10-11)", "family": "joints between two conductors", "design": {"substrate": "NbN P-6m2", "film": "TiTe2", "fit": 1}, "method": "One abrupt interface between two stoichiometric slabs in vacuum, at 0 K, with the film strained to the substrate. Indices are on the axes of each space group's standard setting. Each crystal was relaxed beforehand in r²SCAN+rVV10 in VASP. The learned potential PET-MAD ranked its faces and endings, and with D3 chose the arrangement, and but for magnetic metals and some other magnets set the film's thinning and inner displacements and each slab's far face, which DFT holds as they are. r²SCAN+rVV10 in our DFT code (PAW, 480 eV, dipole correction) relaxed up to 6 Å on each side of the interface, and the same atoms of each slab alone, for up to three pairs of endings. The values are those of the pair with the highest work of separation less the cost of its two cuts, which is the potential's less what the bare slabs gain in DFT.", "check_against_measurements": {"summary": "The works were compared with published values for 30 pairs. The 6 pairs of solid elements, whose values rest on estimated surface energies, were 0.27 J/m² off (root mean square), but the 24 of a metal on a carbide, nitride or boride, mostly measured as liquid drops and then raised by 28% (the median by which the solid metals' calculated surface energies exceed their liquids' measured surface tensions), were 1.3 J/m² too high on average, and their differences hardly beat predicting none (1.15 against 1.26 J/m²). The work functions of 41 faces, nearly all of elements, were 0.31 eV off, and 0.11 eV too low on average. Works between other compounds, and the distance, are unchecked. About a fifth of the library was added after this comparison: most of its magnets, ordered alloys and semimetals, every crystal of over 24 atoms, and those with Pr, Nd or a noble gas.", "properties": {"work of separation": {"bar": "missed, with an error in a change of 1.18 J/m², against a bar of 0.45 and 1.44 for predicting no change", "least_change_taken_as_resolved": "1.45 J/m²"}, "contact potential": {"bar": "missed, with an error in a change of 0.41 eV, against a bar of 0.30 and 0.82 for predicting no change", "least_change_taken_as_resolved": "0.45 eV"}}}, "warnings": ["Nothing tests how far the two crystals would react in time, or whether this interface could be grown. Other faces, endings or oxygen contents can give very different values."], "substrate": {"formula": "NbN", "space_group": "P-6m2", "lattice_lengths_A": [2.948, 2.948, 2.873], "face": "(10-11)", "cells_in_the_ending": 1, "outer_planes_before_relaxing": "Nb, N at 0.3 Å, Nb at 1.9 Å, N at 2.2 Å", "on_the_relaxed_bare_face": "each element's outermost atom lies at a depth of 0.0 Å for Nb and 0.3 Å for N", "bare_work_function_eV": 3.64}, "film": {"formula": "TiTe2", "space_group": "P-3m1", "lattice_lengths_A": [3.782, 3.782, 6.66], "face": "(0001)", "cells_in_the_ending": 1, "outer_planes_before_relaxing": "Te, Ti at 1.7 Å", "on_the_relaxed_bare_face": "each element's outermost atom lies at a depth of 0.0 Å for Te and 1.7 Å for Ti", "note": "The lattice lengths are the unstrained crystal's, and the bare levels the strained film's.", "bare_work_function_eV": 5.06}, "fit": "8 cells of TiTe₂(0001) on 9 of NbN(10-11), with [11-20] along [10-1-2], in 102.0 Å² and 174 atoms; the film is strained by +1.6% and +1.2% in the plane and −1.4% along its normal", "values": {"work_of_separation_J_per_m2": 1.8, "shortest_distance_across_A": 2.83, "contact_potential_eV": 1.41}, "standard_errors": {}, "definitions": {"work_of_separation_J_per_m2": "The energy to part the interface into two relaxed slabs, with the film still strained.", "shortest_distance_across_A": "The shortest distance between an atom of the substrate and one of the film.", "contact_potential_eV": "The film's work function less the substrate's, on the bare faces that join."}, "search": ["the learned potential PET-MAD, with D3's dispersion, relaxed 32 placings, and has a work of separation of 1.91 J/m² for this one", "NbN ends, before relaxing and in one cell of its face, in Nb, N at 0.3 Å, Nb at 1.9 Å, N at 2.2 Å", "TiTe₂ ends, before relaxing and in one cell of its face, in Te, Ti at 1.7 Å"], "other_endings": [], "bonding": "shortest distance across 2.83 Å (Te–Nb, the film's atom first); contacts within 1.17 times their covalent radii and 0.7 Å of both atoms' shortest: Te–Nb 11.8 per nm² at 2.83–3.43 Å", "structure": {"cell_A": [[0.0, 7.687, 0.0], [-13.266, 3.843, 0.0], [0.0, 0.0, 38.4]], "symbols": "N Nb N Nb N Nb N Nb N Nb N Nb N Nb N Nb N Nb N Nb N Nb N Nb N Nb N Nb N Nb N Nb N Nb N Nb N Nb N Nb N Nb N Nb N Nb N Nb N Nb N Nb N Nb N Nb N Nb N Nb N Nb N Nb N Nb N Nb N Nb N Nb N Nb N Nb N Nb N Nb N Nb N Nb N Nb N Nb N Nb N Nb N Nb N Nb N Nb N Nb N Nb N Nb N Nb N Nb N Nb N Nb N Nb N Nb N Nb N Nb N Nb N Nb N Nb Te Ti Te Te Ti Te Te Ti Te Te Ti Te Te Ti Te Te Ti Te Te Ti Te Te Ti Te Te Ti Te Te Ti Te Te Ti Te Te Ti Te Te Ti Te Te Ti Te Te Ti Te Te Ti Te", "substrate_atoms": 126, "positions_from_the_learned_potential_A": [[-8.84, 2.88, 7.16], [-10.31, 9.09, 7.4], [-8.84, 8.53, 8.98], [-8.84, 3.04, 9.28], [-10.32, 10.22, 10.89], [-8.84, 8.59, 11.21], [-10.32, 8.08, 12.8], [-10.32, 10.29, 13.12], [-8.84, 9.78, 14.7], [-10.32, 8.14, 15.02], [-10.32, 3.8, 16.61], [-8.84, 9.84, 16.95], [-10.31, 9.38, 18.44], [-11.8, 7.68, 18.81], [-7.37, 6.73, 7.16], [-8.84, 5.25, 7.4], [-7.37, 4.69, 8.98], [-7.37, 6.88, 9.28], [-8.84, 6.38, 10.89], [-7.37, 4.75, 11.21], [-8.84, 4.24, 12.8], [-8.84, 6.44, 13.12], [-7.37, 5.94, 14.71], [-8.84, 4.3, 15.02], [-8.84, 7.64, 16.64], [-7.37, 6.0, 16.98], [-8.86, 5.5, 18.45], [-10.32, 3.84, 18.8], [-5.9, 2.88, 7.16], [-7.36, 9.09, 7.4], [-5.9, 8.53, 8.98], [-5.89, 3.04, 9.28], [-7.37, 2.54, 10.89], [-5.9, 8.59, 11.21], [-7.37, 8.08, 12.8], [-7.37, 2.6, 13.12], [-5.9, 2.09, 14.7], [-7.37, 8.14, 15.02], [-7.37, 3.8, 16.62], [-5.9, 2.15, 16.95], [-7.37, 9.35, 18.46], [-8.87, 7.69, 18.84], [-4.42, 6.73, 7.16], [-5.89, 5.25, 7.4], [-4.42, 4.69, 8.98], [-4.42, 6.88, 9.28], [-5.9, 6.38, 10.89], [-4.42, 4.75, 11.21], [-5.9, 4.24, 12.8], [-5.9, 6.44, 13.12], [-4.42, 5.94, 14.71], [-5.9, 4.3, 15.02], [-5.9, 7.64, 16.65], [-4.42, 6.01, 16.98], [-5.9, 5.51, 18.46], [-7.36, 3.82, 18.83], [-2.95, 2.88, 7.16], [-4.42, 1.41, 7.4], [-2.95, 8.53, 8.98], [-2.95, 3.04, 9.28], [-4.42, 2.54, 10.89], [-2.95, 0.9, 11.21], [-4.42, 8.08, 12.8], [-4.42, 2.6, 13.12], [-2.95, 2.09, 14.7], [-4.42, 8.14, 15.02], [-4.42, 3.81, 16.61], [-2.95, 2.15, 16.95], [-4.42, 1.7, 18.42], [-5.89, 7.69, 18.87], [-1.47, 6.73, 7.16], [-2.94, 5.25, 7.4], [-1.47, 4.69, 8.98], [-1.47, 6.88, 9.28], [-2.95, 6.38, 10.89], [-1.47, 4.75, 11.21], [-2.95, 4.24, 12.8], [-2.95, 6.44, 13.12], [-1.48, 5.94, 14.71], [-2.95, 4.3, 15.02], [-2.95, 7.64, 16.64], [-1.48, 5.99, 16.97], [-2.94, 5.52, 18.47], [-4.43, 3.82, 18.81], [-13.27, 6.73, 7.16], [-1.47, 1.41, 7.4], [-13.27, 4.69, 8.98], [-13.26, 6.88, 9.28], [-1.47, 2.54, 10.89], [-13.27, 4.75, 11.21], [-1.47, 8.08, 12.8], [-1.47, 2.6, 13.12], [-0.0, 2.09, 14.7], [-1.48, 0.45, 15.02], [-1.48, 3.8, 16.62], [-0.01, 2.15, 16.95], [-1.48, 1.66, 18.45], [-2.94, 7.7, 18.86], [-11.79, 10.57, 7.16], [-13.26, 9.09, 7.4], [-11.79, 8.53, 8.98], [-11.79, 10.72, 9.28], [-13.27, 10.22, 10.89], [-11.79, 8.59, 11.21], [-0.0, 4.24, 12.8], [-13.27, 10.29, 13.12], [-11.79, 9.78, 14.7], [-0.0, 4.3, 15.02], [-0.01, 7.64, 16.63], [-11.79, 9.84, 16.95], [-13.25, 9.34, 18.45], [-1.49, 3.83, 18.83], [-10.32, 6.73, 7.16], [-11.79, 5.25, 7.4], [-10.32, 4.69, 8.98], [-10.32, 6.88, 9.28], [-11.79, 6.38, 10.89], [-10.32, 4.75, 11.21], [-11.79, 4.24, 12.8], [-11.79, 6.44, 13.12], [-10.32, 5.94, 14.7], [-11.79, 4.3, 15.02], [-11.8, 7.65, 16.62], [-10.32, 6.0, 16.95], [-11.81, 5.54, 18.45], [-13.23, 3.84, 18.81], [-13.18, 4.7, 31.24], [-12.08, 6.61, 29.56], [-1.02, 2.78, 27.87], [-13.23, 4.68, 24.75], [-12.06, 6.59, 23.15], [-0.97, 2.83, 21.42], [-3.23, 2.78, 31.24], [-2.13, 4.69, 29.56], [-4.34, 4.7, 27.87], [-3.22, 2.79, 24.77], [-2.12, 4.7, 23.1], [-4.37, 4.64, 21.48], [-6.55, 4.7, 31.24], [-5.45, 6.61, 29.56], [-7.66, 6.62, 27.87], [-6.55, 4.7, 24.82], [-5.46, 6.6, 23.12], [-7.63, 6.69, 21.28], [-9.87, 6.62, 31.24], [-8.76, 8.53, 29.56], [-10.97, 8.55, 27.87], [-9.86, 6.66, 24.78], [-8.75, 8.54, 23.05], [-11.02, 8.48, 21.43], [-13.18, 8.54, 31.24], [-12.08, 10.45, 29.56], [-1.02, 6.62, 27.87], [-13.2, 8.54, 24.77], [-12.13, 10.46, 23.12], [-1.14, 6.71, 21.27], [-3.23, 6.62, 31.24], [-2.13, 0.85, 29.56], [-4.34, 8.55, 27.87], [-3.24, 6.64, 24.74], [-2.16, 0.87, 23.08], [-4.42, 8.48, 21.37], [-6.55, 8.54, 31.24], [-5.45, 2.77, 29.56], [-7.66, 2.78, 27.87], [-6.58, 8.52, 24.77], [-5.46, 2.77, 23.19], [-7.7, 2.87, 21.47], [-9.87, 10.46, 31.24], [-8.76, 4.69, 29.56], [-10.97, 4.7, 27.87], [-9.9, 10.45, 24.76], [-8.77, 4.7, 23.22], [-10.95, 4.64, 21.47]], "relaxed_positions_A": [[-8.84, 2.88, 7.16], [-10.31, 9.09, 7.4], [-8.84, 8.53, 8.98], [-8.84, 3.04, 9.28], [-10.32, 10.22, 10.89], [-8.84, 8.59, 11.21], [-10.32, 8.08, 12.8], [-10.32, 10.29, 13.12], [-8.84, 9.78, 14.7], [-10.32, 8.14, 15.02], [-10.32, 3.81, 16.61], [-8.84, 9.84, 16.93], [-10.31, 9.38, 18.43], [-11.79, 7.71, 18.83], [-7.37, 6.73, 7.16], [-8.84, 5.25, 7.4], [-7.37, 4.69, 8.98], [-7.37, 6.88, 9.28], [-8.84, 6.38, 10.89], [-7.37, 4.75, 11.21], [-8.84, 4.24, 12.8], [-8.84, 6.44, 13.12], [-7.37, 5.94, 14.71], [-8.84, 4.3, 15.02], [-8.85, 7.65, 16.65], [-7.37, 6.0, 16.96], [-8.87, 5.51, 18.44], [-10.33, 3.87, 18.82], [-5.9, 2.88, 7.16], [-7.36, 9.09, 7.4], [-5.9, 8.53, 8.98], [-5.89, 3.04, 9.28], [-7.37, 2.54, 10.89], [-5.9, 8.59, 11.21], [-7.37, 8.08, 12.8], [-7.37, 2.6, 13.12], [-5.9, 2.09, 14.7], [-7.37, 8.13, 15.02], [-7.37, 3.81, 16.62], [-5.9, 2.15, 16.93], [-7.37, 9.37, 18.44], [-8.9, 7.71, 18.85], [-4.42, 6.73, 7.16], [-5.89, 5.25, 7.4], [-4.42, 4.69, 8.98], [-4.42, 6.88, 9.28], [-5.9, 6.38, 10.89], [-4.42, 4.75, 11.21], [-5.9, 4.24, 12.8], [-5.9, 6.44, 13.12], [-4.42, 5.94, 14.71], [-5.89, 4.3, 15.02], [-5.9, 7.64, 16.64], [-4.42, 6.01, 16.96], [-5.89, 5.53, 18.45], [-7.35, 3.81, 18.83], [-2.95, 2.88, 7.16], [-4.42, 1.41, 7.4], [-2.95, 8.53, 8.98], [-2.95, 3.04, 9.28], [-4.42, 2.54, 10.89], [-2.95, 0.9, 11.21], [-4.42, 8.08, 12.8], [-4.42, 2.6, 13.12], [-2.95, 2.09, 14.7], [-4.42, 8.14, 15.02], [-4.42, 3.81, 16.61], [-2.95, 2.15, 16.93], [-4.43, 1.7, 18.41], [-5.87, 7.71, 18.87], [-1.47, 6.73, 7.16], [-2.94, 5.25, 7.4], [-1.47, 4.69, 8.98], [-1.47, 6.88, 9.28], [-2.95, 6.38, 10.89], [-1.47, 4.75, 11.21], [-2.95, 4.24, 12.8], [-2.95, 6.44, 13.12], [-1.48, 5.94, 14.72], [-2.95, 4.3, 15.02], [-2.95, 7.64, 16.64], [-1.48, 6.0, 16.96], [-2.95, 5.53, 18.45], [-4.43, 3.85, 18.83], [-13.27, 6.73, 7.16], [-1.47, 1.41, 7.4], [-13.27, 4.69, 8.98], [-13.26, 6.88, 9.28], [-1.47, 2.54, 10.89], [-13.27, 4.75, 11.21], [-1.47, 8.08, 12.8], [-1.47, 2.6, 13.12], [-0.0, 2.09, 14.71], [-1.48, 0.45, 15.02], [-1.48, 3.8, 16.63], [-0.01, 2.15, 16.94], [-1.49, 1.67, 18.43], [-2.95, 7.73, 18.86], [-11.79, 10.57, 7.16], [-13.26, 9.09, 7.4], [-11.79, 8.53, 8.98], [-11.79, 10.72, 9.28], [-13.27, 10.22, 10.89], [-11.79, 8.59, 11.21], [0.0, 4.24, 12.8], [-13.27, 10.29, 13.12], [-11.79, 9.78, 14.71], [-0.0, 4.3, 15.02], [-0.0, 7.65, 16.64], [-11.79, 9.84, 16.93], [-13.24, 9.37, 18.44], [-1.54, 3.82, 18.84], [-10.32, 6.73, 7.16], [-11.79, 5.25, 7.4], [-10.32, 4.69, 8.98], [-10.32, 6.88, 9.28], [-11.79, 6.38, 10.89], [-10.32, 4.75, 11.21], [-11.79, 4.24, 12.8], [-11.79, 6.44, 13.12], [-10.32, 5.94, 14.71], [-11.79, 4.3, 15.02], [-11.8, 7.65, 16.62], [-10.32, 6.0, 16.94], [-11.8, 5.54, 18.43], [-13.19, 3.84, 18.83], [-13.15, 4.69, 31.38], [-12.05, 6.6, 29.69], [-0.99, 2.77, 28.01], [-13.21, 4.68, 24.78], [-12.05, 6.62, 23.2], [-0.97, 2.82, 21.45], [-3.2, 2.77, 31.38], [-2.1, 4.68, 29.69], [-4.31, 4.69, 28.01], [-3.19, 2.77, 24.83], [-2.09, 4.67, 23.18], [-4.33, 4.62, 21.55], [-6.52, 4.69, 31.38], [-5.42, 6.6, 29.69], [-7.63, 6.61, 28.01], [-6.54, 4.7, 24.84], [-5.47, 6.61, 23.17], [-7.63, 6.68, 21.31], [-9.84, 6.61, 31.38], [-8.73, 8.52, 29.69], [-10.94, 8.53, 28.01], [-9.84, 6.64, 24.81], [-8.74, 8.54, 23.13], [-10.98, 8.46, 21.47], [-13.15, 8.53, 31.38], [-12.05, 10.44, 29.69], [-0.99, 6.61, 28.01], [-13.17, 8.54, 24.83], [-12.16, 10.44, 23.15], [-1.12, 6.69, 21.32], [-3.2, 6.61, 31.38], [-2.1, 0.83, 29.69], [-4.31, 8.53, 28.01], [-3.23, 6.62, 24.77], [-2.17, 0.86, 23.13], [-4.4, 8.48, 21.41], [-6.52, 8.53, 31.38], [-5.42, 2.76, 29.69], [-7.63, 2.77, 28.01], [-6.56, 8.52, 24.82], [-5.42, 2.76, 23.25], [-7.65, 2.85, 21.5], [-9.84, 10.45, 31.38], [-8.73, 4.68, 29.69], [-10.94, 4.69, 28.01], [-9.89, 10.44, 24.78], [-8.76, 4.68, 23.23], [-10.96, 4.64, 21.51]], "largest_force_eV_per_A": 0.057}, "run_times": ["structure search with the learned potential PET-MAD and D3 (174 atoms): 211 s on 16 vCPUs (AMD EPYC).", "r²SCAN+rVV10 relaxation of a slab in our DFT code, 3 runs (48 to 174 atoms): 56 to 505 s each on 16 vCPUs (AMD EPYC, Intel Xeon).", "r²SCAN+rVV10 single point of a slab in our DFT code (174 atoms): 237 s on 60 vCPUs (Intel Xeon).", "r²SCAN+rVV10 single point of a slab in our DFT code, 2 runs (48 to 126 atoms): 50 to 51 s each on 16 vCPUs (AMD EPYC)."]}